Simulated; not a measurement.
{"formula": "Rb2Na2CmO4", "space_group": "C2/m", "property": "refractive index and optical absorption", "method": {"name": "r²SCAN by independent particles, moved to HSE06's gap, without excitons, local fields, phonons or spin–orbit coupling", "program": "dft", "known_error": "We have no test on magnets, and in our tests on 54 other crystals with direct gaps over 1.2 eV, it missed the refractive index measured below the gap by 3% on average."}, "notes": ["The onsets share the error of HSE06's gap. We have no test on such magnets, and in our tests on four magnetic dioxides of actinides HSE06 missed the measured gap by 0.3 eV on average.", "The remaining notes are on the crystal's structure and ground state.", "Nearly all the compounds of Cm from which the hull is built are copies of like elements' compounds, so a missing competing phase is likelier than usual.", "A partly filled 5f shell has several states in r²SCAN, and a calculation can end in one that is up to 0.1 eV per atom above the lowest, with another gap and another ranking of the magnetic orders.", "The ground state's moments on curium are the spins alone, without the orbital moments that spin–orbit coupling brings. The real moments on curium, and their order, may be quite different, or they may vanish.", "r²SCAN puts the filled 5f levels of curium too high and the empty ones too low, so the real gap may be much wider than r²SCAN's, as it was by 1.5 to 2 eV in our tests of three dioxides.", "r²SCAN can choose the wrong magnetic order, or give one to a crystal that really has none."], "caution": "Some of these results are doubtful; see the notes after them.", "structure": {"cell": {"a": 13.098, "b": 3.689, "c": 8.985, "beta": 129.92}, "sites": [["Rb", "4i", 0.1717, 0, 0.7798], ["Na", "4i", 0.3553, 0, 0.6191], ["Cm", "2a", 0, 0, 0], ["O", "4i", 0.1905, 0, 0.2839], ["O", "4i", 0.4372, 0, 0.0971]], "relaxed_in": "r²SCAN", "starting_structure": "a guess, made by putting other elements into another crystal's structure, with its cell estimated from like compounds, by learned potentials and a fit to DFT's volumes"}, "values": {"refractive_index_at_long_wavelengths": 1.87, "electronic_permittivity": 3.49, "refractive_index_at_589_nm": 1.87, "refractive_index_at_589_nm_by_polarisation": {"at 22° from a": 1.78, "at 17° from b": 1.8, "at 60° from c": 2.03}, "birefringence_at_long_wavelengths": 0.245, "birefringence_at_589_nm": 0.257, "abbe_number": null, "onset_of_direct_absorption_at_1_per_μm_eV": 1.68, "onset_above_band_gap_eV": 0.04, "onset_of_direct_absorption_at_10_per_μm_eV": 2.94, "direct_absorption_at_589_nm_per_μm": 0.73, "efficiency_of_an_ideal_solar_cell_0.5_μm_thick_by_direct_absorption_percent": 22.9}, "ground_state": {"method": "r²SCAN", "program": "dft", "energy_above_hull_meV_per_atom": 4, "magnetic_order": "antiferromagnetic"}, "notes_on_the_results": {"notes": ["Every transition is moved up by 1.15 eV, which makes the least direct gap 1.66 eV, as in HSE06. That is also its band gap, to within 0.02 eV.", "The transition across r²SCAN's least direct gap is forbidden or nearly so: its Kane energy 2|p|²/m is under 0.01 eV. No transition at that point up to 3.0 eV higher has a mean Kane energy of 1 eV.", "Some polarisation reaches 1 per μm at 1.67 eV, and each has done so by 1.96 eV. But they don't all reach it at once until 2.76 eV.", "Up to 9 eV, the mean ε₂, smoothed by 0.1 eV, has 5 peaks, of which the lowest in energy and the most prominent are 0.69 at 1.8 eV, 0.96 at 2.9 eV, 4.2 at 4.7 eV and 2.4 at 7.7 eV.", "Light of 589 nm lies above the direct gap, so the index there is the real part of a complex one, which we haven't tested and which can change fast with the wavelength. The mean index rises by 0.1902 from 656 to 486 nm, for an Abbe number of 4.6, which doesn't count, since the crystal absorbs at or near those wavelengths.", "Sunlight (AM1.5G) offers 24.2 mA/cm² above the band gap of 1.64 eV, of which a film 500 nm thick on a mirror, with no reflection at its front, absorbs 18.6. With only the radiative loss of a perfect absorber with that gap, a film's efficiency would be 22.9%. That is as uncertain as the absorption near the edge.", "The shift exceeds the gap that it corrects, so the strength of the absorption near the edge is uncertain. Where that absorption is strong, the index is uncertain too, even at long wavelengths. In a magnet one shift for all transitions is crude, and those within an ion's own shell, which colour many such crystals, are missing. If p, d or f levels of Cm form a band edge, spin–orbit coupling mixes them, which can brighten a weak or forbidden transition, though not one that parity forbids, and can shrink the spread between polarisations. r²SCAN misplaces the f levels of Cm, so the transitions from or to them are unreliable."]}, "run_times": {"this_property": ["HSE06 single point with band energies, 2 runs (18 atoms, 3×3×3 k-mesh, bands at 9 k-points, spin-polarised): 8.2 to 8.3 min each on 16 vCPUs (Intel Xeon).", "PBEsol+U single point, 2 runs (18 atoms, 8 k-points, spin-polarised): 12 to 14 s each on 4 vCPUs (Intel Xeon).", "PBEsol+U search for the lowest filling of the orbitals (18 atoms, 8 k-points, spin-polarised, light settings): 17 s on 4 vCPUs (Intel Xeon).", "r²SCAN single point with independent-particle optics, 2 runs (18 atoms, 144 k-points, spin-polarised): 69 s (1 k-point for the optics, 49 empty bands) and 26 min (90 empty bands, k·p interpolation between the k-points) on 16 vCPUs (Intel Xeon).", "Together these used 12 vCPU-hours."]}}